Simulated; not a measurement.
{"step": "CoCl2* + Si* → CoCl* + SiCl*", "face": "CoSi₂(110)", "about": "Part of a network of reactions for the thermal atomic layer deposition of CoSi2 on itself. The slab was cut from the crystal at rev-vdW-DF2's lattice (a = 5.349 Å), and is 7.6 Å thick, with its lowest 60% of atoms held and Co and Si outermost. In rev-vdW-DF2 its surface energy is 16% above that of the lowest face that was tried, (111), at chemical potentials midway between those of the film's equilibria with its two neighbouring solids. In rev-vdW-DF2's tests of this slab with Cl, CO and an adatom, a finer k-mesh than the energies' moved an energy of adsorption by up to 0.03 eV (1.8%), a wider cell (where the site was the same) by 0.02 eV (1.3%), and more held layers by 0.03 eV (1.8%), where the percentages are of those energies' mean size.", "method": "Plane-wave PAW DFT in our DFT code. rev-vdW-DF2 made the structures and vibrations, from starts that learned potentials proposed, and r²SCAN+rVV10, optB88-vdW and RPBE are single points on those structures. optB88-vdW is close kin to rev-vdW-DF2, so their agreement shows little, and RPBE has no dispersion, so it binds large fragments too weakly. A star marks what is adsorbed. Each fragment is alone in its cell on a clean face, where a film that grows is crowded and rough. Energies are electronic, with no zero-point energy unless they say so. The slab is Co30Si60, with its lowest 54 atoms held, in a cell of 1.21 nm² by 25 Å, with a dipole correction. Its k-mesh is 2×2 shifted for structures and 3×3 shifted for energies, which are extrapolated from a Gaussian smearing of 0.2 eV. Each energy had a search for lower electronic states. rev-vdW-DF2's also tested for a magnet, and the other methods have spin only where it found one. Wavenumbers are with the slab held still, so by the reduced mass the stretch of a bond to one of its atoms is too low, by up to about half where that atom is much the lighter. Reactants and products are each at their lowest found, and apart, from runs that aren't among those timed here. For a metal complex that any cycle doses, a whole silane, H2, O2, O3 and N2O, that is only among the forms in which it lands from the gas. Atoms count as bonded within 1.22 times the sum of their covalent radii plus 0.1 Å, and hollows of different stacking aren't told apart.", "search": "The learned potential PET-MAD began 18 scans and 40 guesses with the bonds half made, and refined the lowest, which it also tried at 24 other places. Another learned potential climbed from 32 copies of the lowest tops. DFT tried 3 of the lowest paths, and a lower one may exist. Moves between sites and conformers are taken to be faster than the step. One calculator jumped between all these structures, which is the likely cause of any warning on its trajectory's energy.", "known_errors": ["Against 15 barriers of small molecules on Ru, Rh, Ir and NiAl, derived from measurements (three are those of functionals that match molecular beams, one of them RPBE), the mean absolute error was 0.41 eV (46% of the mean size) in rev-vdW-DF2, 0.50 (55%) in r²SCAN+rVV10, 0.35 (39%) in optB88-vdW and 0.16 (18%) in RPBE. On average rev-vdW-DF2 put the 7 from the gas 0.56 eV (77%) too low, the 5 splittings on the surface 0.29 eV (31%) too low and the 3 recombinations 0.28 eV (22%) too high. In rev-vdW-DF2, 29 differences between them of over 0.2 eV (0.87 on average) were 58% off, and 86% had the right sign. So rev-vdW-DF2 missed our pass mark (0.2 eV and 25%, with differences under 50% off and 85% right in sign). RPBE met it. Trends between faces are barely tested. No measured case had a halogen, a precursor or a large ligand, or was on Mo or a silicide.", "In all 26 whole reactions that were checked against tabulated enthalpies (of metal halides, carbonyls and RuO₄), all four methods put the way from the gaseous precursor to the film too far uphill, by a mean 1.6 to 1.9 eV a molecule (47% to 57% of the mean size). Their spread doesn't show this error, and how it's shared among the steps is unknown.", "A random 162 steps were searched again on PET-MAD alone, about three times as hard and from another seed. In rev-vdW-DF2 its top was over 0.1 eV lower (about 14% of a typical barrier) in 24, and that much higher in 11. Only 10 of the lower ones were converged saddles that lead to the products, and those were at most 0.5 eV lower.", "As a test of the program alone, VASP made r²SCAN+rVV10 single points on the same structures for 1099 steps of smaller fragments without spin. Its barriers differed from our DFT code's by a mean 0.004 eV (0.6% of their mean size), and by at most 0.03."], "outcome": "The top is a saddle that was converged on DFT's forces, with a negative curvature along its mode. DFT relaxations from its two sides gave the structures before and after it. Those could stop at 0.05 eV/Å, so either may be a shelf and no true minimum. It's the highest point of a path of several stages, not all of which DFT followed.", "top_above_the_reactants_eV": {"rev-vdW-DF2": 0.44, "r²SCAN+rVV10": 0.61, "optB88-vdW": 0.42, "RPBE": 0.44, "range": "0.19 eV, 40% of their mean size (0.19 eV without RPBE)"}, "reaction_energy_eV": {"rev-vdW-DF2": -1.29, "r²SCAN+rVV10": -1.47, "optB88-vdW": -1.0, "RPBE": -1.36, "range": "0.47 eV, 37% of their mean size (0.47 eV without RPBE)", "signs": "agree"}, "rates": {"about": "By transition-state theory, at kT/h over the highest in free energy of the top and the two sides, with no tunnelling, diffusion or count of equivalent paths. Where two fragments meet, a constant is per site, and is to be multiplied by both coverages. The adsorbate's atoms vibrate harmonically on a rigid slab, with imaginary modes and those under 50 cm⁻¹ raised to that, which understates the entropy of what is loosely bound.", "°C": [200, 300, 400], "forward": {"rev-vdW-DF2_zero_point_change_to_the_top_eV": -0.01, "rev-vdW-DF2_prefactor_over_the_top_at_300_°C_per_s": "6.4e+12", "log10_rate_constant_per_s": {"rev-vdW-DF2": [8.3, 9.1, 9.6], "r²SCAN+rVV10": [6.4, 7.5, 8.3], "optB88-vdW": [8.5, 9.2, 9.8], "RPBE": [8.2, 9.0, 9.6], "range": [2.1, 1.7, 1.5], "range_without_RPBE": [2.1, 1.7, 1.5]}}, "backward": {"rev-vdW-DF2_zero_point_change_to_the_top_eV": 0.0, "rev-vdW-DF2_prefactor_over_the_top_at_300_°C_per_s": "1.3e+12", "log10_rate_constant_per_s": {"rev-vdW-DF2": [-6.3, -3.1, -0.8], "r²SCAN+rVV10": [-10.1, -6.3, -3.5], "optB88-vdW": [-3.0, -0.4, 1.5], "RPBE": [-7.1, -3.8, -1.4], "range": [7.1, 5.9, 5.0], "range_without_RPBE": [7.1, 5.9, 5.0]}}}, "in_rev-vdW-DF2": {"apart": {"CoCl2*": "Co to 2 Co and 2 Si; Cl to 1 Co (×2)", "Si*": "Si to 2 Co and 2 Si", "CoCl*": "Co to 4 Co and 6 Si; Cl to 1 Co and 1 Si", "SiCl*": "Si to 2 Co and 4 Si"}, "along_the_path": {"before": {"eV_against_the_top_on_the_structures_mesh": -0.03, "parting_Co1–Cl3_Å": 2.14, "forming_Cl3–Si4_Å": 3.34, "bonded": "Co to 1 Co and 2 Si; Cl to 1 Co; Si to 1 Co and 2 Si"}, "top": {"eV_against_the_top_on_the_structures_mesh": 0.0, "parting_Co1–Cl3_Å": 2.17, "forming_Cl3–Si4_Å": 2.92, "bonded": "Co to 1 Co and 2 Si; Cl to 1 Co; Si to 1 Co and 2 Si"}, "after": {"eV_against_the_top_on_the_structures_mesh": -0.3, "parting_Co1–Cl3_Å": 2.57, "forming_Cl3–Si4_Å": 2.13, "bonded": "Co to 1 Co and 2 Si; Cl to 1 Co; Si to 1 Co and 2 Si"}}, "at_the_top": {"bonds_to_the_slab_Å": {"Co1–Si(s)": [2.19, 2.67], "Co1–Co(s)": [2.64], "Cl2–Co(s)": [2.26], "Si4–Co(s)": [2.22], "Si4–Si(s)": [2.43, 2.52]}, "own_bonds_Å": {"Co1–Cl2": 2.22, "Co1–Cl3": 2.17, "Co1–Si4": 2.15}, "bader_charge_e": -0.48, "bader_charges_e": {"Co1": -0.04, "Cl2": -0.46, "Cl3": -0.48, "Si4": 0.5}, "work_function_eV": {"clean": 5.09, "with_it": 5.68}, "d_band_centre_of_the_bonded_atoms_when_clean_eV": -1.17, "largest_move_of_a_slab_atom_Å": 0.24, "wavenumbers_cm-1": "46i 51 74 97 114 162 194 210 251 291 353 423", "structure_Å": "Co1 0.00 0.00 1.74; Cl2 1.54 1.41 2.49; Cl3 -0.66 -1.19 3.43; Si4 -2.07 0.53 1.53; Co(s) 1.47 1.59 0.23; Si(s) -1.52 -1.46 0.10; Si(s) 0.94 -0.69 -0.11; Co(s) -3.55 -0.16 0.04; Si(s) -2.95 2.17 -0.03"}}, "run_times": ["a search for a fragment's poses with the learned potential PET-MAD (93 atoms): 622 s on 16 vCPUs (AMD EPYC).", "a search for a step's saddles with the learned potential PET-MAD (94 atoms): 1,850 s on 16 vCPUs (AMD EPYC).", "rev-vdW-DF2 search for a saddle and its ends in our DFT code, with the learned potential PET-MAD choosing the steps, 2 runs (94 atoms): 961 to 1,855 s each on 16 vCPUs (AMD EPYC, Intel Xeon).", "rev-vdW-DF2 relaxation of a slab in our DFT code (90 atoms): 25 s on 16 vCPUs (AMD EPYC).", "rev-vdW-DF2 single point on a slab in our DFT code, with a search for lower electronic states, 3 runs (90 to 94 atoms): 59 to 470 s each on 16 vCPUs (AMD EPYC, Intel Xeon).", "r²SCAN+rVV10 single point on a slab in our DFT code, with a search for lower electronic states, 2 runs (90 to 94 atoms): 132 to 215 s each on 16 vCPUs (AMD EPYC).", "optB88-vdW single point on a slab in our DFT code, with a search for lower electronic states, 2 runs (90 to 94 atoms): 154 to 190 s each on 16 vCPUs (Intel Xeon).", "RPBE single point on a slab in our DFT code, with a search for lower electronic states, 2 runs (90 to 94 atoms): 38 to 89 s each on 16 vCPUs (AMD EPYC, Intel Xeon).", "searches for saddles and their ends with a learned potential, and not DFT (94 atoms): 16 s on one shared H100.", "rev-vdW-DF2 force constants of an adsorbate by finite differences in our DFT code (94 atoms): 513 s on 16 vCPUs (Intel Xeon)."]}